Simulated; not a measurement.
{"formula": "LaZr9O20", "space_group": "P1", "property": "electric field gradients and quadrupole couplings", "method": {"name": "r²SCAN", "program": "dft", "known_error": "In our tests on 74 crystals, none a known magnet or with a U, 83 quadrupole couplings lay typically 10% from the measured ones, but small ones can be far off, and in four salts with nearly degenerate d orbitals Fe's Mössbauer splittings were mostly 1.6 to 3 times too large."}, "notes": ["The gradients are for atoms at rest. Vzz is the tensor's principal value of largest size. A coupling is the size of eQVzz/h, for the isotope's tabulated quadrupole moment Q (Stone, IAEA, INDC(NDS)-0833, 2021). A site's number counts its element's sites in the structure's order.", "The gradients are those of the magnetic state, whose order, uneven filling of the orbitals or slight distortion can give a site a gradient or an asymmetry that the structure's symmetry forbids. Where it makes a site's atoms differ, the largest is given. An NQR line leaves out the hyperfine field of that order, which would split it.", "The remaining notes are on the crystal's structure and ground state.", "Where the moments lie on non-metals, the gap in r²SCAN can be far narrower than a hybrid functional's.", "r²SCAN can choose the wrong magnetic order, or give one to a crystal that really has none."], "caution": "Some of these results are doubtful; see the notes after them.", "structure": {"cell": {"a": 6.369, "b": 7.333, "c": 8.425, "alpha": 75.19, "beta": 77.26, "gamma": 71.09}, "sites": [["La", "1a", -0.0005, -0.0017, 0.0002], ["Zr", "1a", 0.1982, 0.3097, 0.6034], ["Zr", "1a", 0.2042, 0.8151, 0.6034], ["Zr", "1a", 0.3876, 0.1026, 0.2209], ["Zr", "1a", 0.4182, 0.6161, 0.2086], ["Zr", "1a", 0.5881, 0.9139, 0.8062], ["Zr", "1a", 0.6098, 0.4273, 0.7934], ["Zr", "1a", 0.794, 0.7022, 0.4175], ["Zr", "1a", 0.804, 0.2099, 0.4014], ["Zr", "1a", 0.9769, 0.5021, 0.0102], ["O", "1a", 0.0221, 0.2074, 0.1708], ["O", "1a", 0.133, 0.5645, 0.4226], ["O", "1a", 0.1518, 0.6472, 0.0929], ["O", "1a", 0.1806, 0.1349, 0.4433], ["O", "1a", 0.2421, 0.9838, 0.7498], ["O", "1a", 0.3171, 0.5166, 0.6894], ["O", "1a", 0.3432, 0.3542, 0.0059], ["O", "1a", 0.3996, 0.9186, 0.052], ["O", "1a", 0.4083, 0.7928, 0.3716], ["O", "1a", 0.5124, 0.3152, 0.283], ["O", "1a", 0.5332, 0.1593, 0.6024], ["O", "1a", 0.5982, 0.7265, 0.6439], ["O", "1a", 0.6222, 0.5825, 0.9652], ["O", "1a", 0.6679, 0.1326, 0.8807], ["O", "1a", 0.7227, 0.9593, 0.2451], ["O", "1a", 0.7698, 0.547, 0.2409], ["O", "1a", 0.8138, 0.3868, 0.5571], ["O", "1a", 0.9165, 0.9131, 0.5008], ["O", "1a", 0.9274, 0.7721, 0.8309], ["O", "1a", 0.9814, 0.3438, 0.8278]], "relaxed_in": "r²SCAN", "starting_structure": "a calculated one from the Alexandria database"}, "values": {"sites": {"La": {"Vzz_1e21_V_per_m2": -9.44, "asymmetry": 0.6, "Vzz_axis": "at 16° to its shortest bond (to O)", "isotope": "139La", "quadrupole_coupling_size_MHz": 47.0, "highest_NQR_line_MHz": 9.69}, "Zr1": {"Vzz_1e21_V_per_m2": -5.49, "asymmetry": 0.87, "isotope": "91Zr", "quadrupole_coupling_size_MHz": 23.4, "highest_NQR_line_MHz": 6.31}, "Zr2": {"Vzz_1e21_V_per_m2": 5.89, "asymmetry": 0.11, "isotope": "91Zr", "quadrupole_coupling_size_MHz": 25.1, "highest_NQR_line_MHz": 7.5}, "Zr3": {"Vzz_1e21_V_per_m2": 4.95, "asymmetry": 0.36, "isotope": "91Zr", "quadrupole_coupling_size_MHz": 21.1, "highest_NQR_line_MHz": 6.16}, "Zr4": {"Vzz_1e21_V_per_m2": -6.37, "asymmetry": 0.94, "isotope": "91Zr", "quadrupole_coupling_size_MHz": 27.1, "highest_NQR_line_MHz": 7.25}, "Zr5": {"Vzz_1e21_V_per_m2": -8.22, "asymmetry": 0.89, "isotope": "91Zr", "quadrupole_coupling_size_MHz": 35.0, "highest_NQR_line_MHz": 9.43}, "Zr6": {"Vzz_1e21_V_per_m2": -4.31, "asymmetry": 1.0, "isotope": "91Zr", "quadrupole_coupling_size_MHz": 18.3, "highest_NQR_line_MHz": 4.86}, "Zr7": {"Vzz_1e21_V_per_m2": 5.99, "asymmetry": 0.35, "isotope": "91Zr", "quadrupole_coupling_size_MHz": 25.5, "highest_NQR_line_MHz": 7.47}, "Zr8": {"Vzz_1e21_V_per_m2": -5.94, "asymmetry": 0.89, "isotope": "91Zr", "quadrupole_coupling_size_MHz": 25.3, "highest_NQR_line_MHz": 6.8}, "Zr9": {"Vzz_1e21_V_per_m2": -6.96, "asymmetry": 0.9, "isotope": "91Zr", "quadrupole_coupling_size_MHz": 29.6, "highest_NQR_line_MHz": 7.97}, "O1": {"Vzz_1e21_V_per_m2": -1.91, "asymmetry": 0.68, "isotope": "17O", "quadrupole_coupling_size_MHz": 1.18, "highest_NQR_line_MHz": 0.33}, "O2": {"Vzz_1e21_V_per_m2": -2.93, "asymmetry": 0.74, "isotope": "17O", "quadrupole_coupling_size_MHz": 1.81, "highest_NQR_line_MHz": 0.5}, "O3": {"Vzz_1e21_V_per_m2": 5.31, "asymmetry": 0.81, "isotope": "17O", "quadrupole_coupling_size_MHz": 3.28, "highest_NQR_line_MHz": 0.896}, "O4": {"Vzz_1e21_V_per_m2": 0.99, "asymmetry": 0.34, "isotope": "17O", "quadrupole_coupling_size_MHz": 0.613, "highest_NQR_line_MHz": 0.18}, "O5": {"Vzz_1e21_V_per_m2": -3.7, "asymmetry": 0.05, "isotope": "17O", "quadrupole_coupling_size_MHz": 2.29, "highest_NQR_line_MHz": 0.686}, "O6": {"Vzz_1e21_V_per_m2": 2.09, "asymmetry": 0.98, "isotope": "17O", "quadrupole_coupling_size_MHz": 1.29, "highest_NQR_line_MHz": 0.343}, "O7": {"Vzz_1e21_V_per_m2": 15.8, "asymmetry": 0.14, "isotope": "17O", "quadrupole_coupling_size_MHz": 9.77, "highest_NQR_line_MHz": 2.92}, "O8": {"Vzz_1e21_V_per_m2": 1.54, "asymmetry": 0.42, "isotope": "17O", "quadrupole_coupling_size_MHz": 0.956, "highest_NQR_line_MHz": 0.278}, "O9": {"Vzz_1e21_V_per_m2": -1.4, "asymmetry": 0.64, "isotope": "17O", "quadrupole_coupling_size_MHz": 0.865, "highest_NQR_line_MHz": 0.243}, "O10": {"Vzz_1e21_V_per_m2": 2.59, "asymmetry": 0.7, "isotope": "17O", "quadrupole_coupling_size_MHz": 1.6, "highest_NQR_line_MHz": 0.446}, "O11": {"Vzz_1e21_V_per_m2": -3.38, "asymmetry": 0.38, "isotope": "17O", "quadrupole_coupling_size_MHz": 2.09, "highest_NQR_line_MHz": 0.611}, "O12": {"Vzz_1e21_V_per_m2": -0.88, "asymmetry": 0.77, "isotope": "17O", "quadrupole_coupling_size_MHz": 0.547, "highest_NQR_line_MHz": 0.15}, "O13": {"Vzz_1e21_V_per_m2": -1.22, "asymmetry": 0.54, "isotope": "17O", "quadrupole_coupling_size_MHz": 0.756, "highest_NQR_line_MHz": 0.216}, "O14": {"Vzz_1e21_V_per_m2": -2.3, "asymmetry": 0.86, "isotope": "17O", "quadrupole_coupling_size_MHz": 1.42, "highest_NQR_line_MHz": 0.385}, "O15": {"Vzz_1e21_V_per_m2": -1.8, "asymmetry": 0.39, "isotope": "17O", "quadrupole_coupling_size_MHz": 1.11, "highest_NQR_line_MHz": 0.325}, "O16": {"Vzz_1e21_V_per_m2": 1.19, "asymmetry": 0.37, "isotope": "17O", "quadrupole_coupling_size_MHz": 0.734, "highest_NQR_line_MHz": 0.215}, "O17": {"Vzz_1e21_V_per_m2": -1.26, "asymmetry": 0.33, "isotope": "17O", "quadrupole_coupling_size_MHz": 0.778, "highest_NQR_line_MHz": 0.229}, "O18": {"Vzz_1e21_V_per_m2": -1.95, "asymmetry": 0.83, "isotope": "17O", "quadrupole_coupling_size_MHz": 1.21, "highest_NQR_line_MHz": 0.329}, "O19": {"Vzz_1e21_V_per_m2": 2.42, "asymmetry": 0.6, "isotope": "17O", "quadrupole_coupling_size_MHz": 1.5, "highest_NQR_line_MHz": 0.423}, "O20": {"Vzz_1e21_V_per_m2": -1.33, "asymmetry": 0.65, "isotope": "17O", "quadrupole_coupling_size_MHz": 0.825, "highest_NQR_line_MHz": 0.231}}}, "ground_state": {"method": "r²SCAN", "program": "dft", "energy_above_hull_meV_per_atom": 80, "magnetic_order": "ferromagnetic", "kind_of_order_is_decided_in_this_method": false}, "notes_on_the_results": {"notes": ["Where the asymmetry is near 1, Vzz's sign and axis say little.", "The remaining notes are on the crystal's structure and ground state.", "Learned potentials relaxed some other structures of this formula and put them higher, and DFT didn't calculate them, so one may still be lower.", "The magnetic order is undecided, since the lowest states are too close to rank with confidence.", "The gap depends on the order: in r²SCAN and on the same k-points, another state, with opposed spins and no net moment, has a gap that is 0.07 eV wider."]}, "run_times": {"this_property": ["r²SCAN single point with electric field gradients (30 atoms, 120 k-points, spin-polarised): 2.6 min on 16 vCPUs (AMD EPYC)."]}}